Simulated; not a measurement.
{"formula": "K2AuH5", "space_group": "I4mm", "property": "effective masses", "method": {"name": "r²SCAN without spin–orbit coupling or phonons, as the bare bands' conductivity masses, averaged over each edge's carriers at 300 K", "program": "The DFT code and BoltzTraP2 26.3.1", "known_error": "In our tests against HSE06 with spin–orbit coupling, r²SCAN's mean masses were 8% off for the electrons of 12 semiconductors and 13% off for the holes of nine, which were mostly too light."}, "notes": ["A carrier's mass is the harmonic mean over directions.", "The distance to the next band is the least at one k-point, among the states within 0.1 eV of the edge.", "Coordinates of k are in the reciprocal axes of the conventional cell.", "The remaining notes are on the crystal's structure and ground state.", "The gap in r²SCAN is typically 20 to 30% too narrow, by our tests."], "structure": {"cell": {"a": 5.677, "c": 8.546}, "sites": [["K", "4b", 0, 0.5, 0], ["Au", "2a", 0, 0, 0.241], ["H", "2a", 0, 0, 0.0174], ["H", "8c", 0.2029, 0.2029, 0.2583]], "relaxed_in": "r²SCAN", "starting_structure": "a calculated one from the Alexandria database"}, "values": {"electron_mass_mₑ": 0.75, "electron_masses_by_direction_mₑ": {"in the ab plane": 0.66, "along c": 1.1}, "electron_density_of_states_mass_mₑ": 1.2, "effective_density_of_conduction_states_at_300_K_per_cm3": 3.3e+19, "conduction_bottom_at": "zone-boundary point k = (0.5, 0.5, 0)", "distance_to_the_next_conduction_band_eV": 2.87, "hole_mass_mₑ": 2.5, "hole_masses_by_direction_mₑ": {"in the ab plane": 5.5, "along c": 1.2}, "hole_density_of_states_mass_mₑ": 7.7, "effective_density_of_valence_states_at_300_K_per_cm3": 5.3e+20, "valence_top_at": "Γ", "distance_to_the_next_valence_band_eV": 2.41}, "ground_state": {"method": "r²SCAN", "program": "dft", "energy_above_hull_meV_per_atom": 9, "magnetic_order": "none"}, "run_times": {"this_property": ["r²SCAN single point with band energies, 2 runs (8 atoms, 75 k-points): 6 s (bands at 1 k-point) and 10 s (bands at 48 k-points) on 4 vCPUs (Intel Xeon).", "r²SCAN single point with band energies, 4 runs (8 atoms, 75 k-points): from 8 s to 21 s (both of those: bands at 320 k-points) on 16 vCPUs (Intel Xeon), summing to 61 s.", "BoltzTraP2, band interpolation and Boltzmann transport (8 atoms, 2 bands, 474 irreducible k-points): 6 s on 4 vCPUs (Intel Xeon).", "Together these used 18 vCPU-minutes."]}}